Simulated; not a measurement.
{"formula": "Ca6ZrS8", "space_group": "Fm-3m", "property": "spin–orbit splittings at the band edges", "method": {"name": "r²SCAN with spin–orbit coupling", "program": "dft", "known_error": "In our tests on 11 semiconductors with no atom heavier than tellurium, r²SCAN's split-off energies were typically 5% under the measured ones (in Carrier and Wei, arXiv:cond-mat/0403409), while its gaps are usually too narrow, and its spin splittings have had only one test against measurement (Sakano et al., arXiv:1205.3005)."}, "notes": ["The bands, and so the gap, were made self-consistent with spin–orbit coupling, with no atom moved.", "The crystal has an inversion, which with time reversal keeps every level twofold, so no band's spins are split.", "The remaining notes are on the crystal's structure and ground state.", "The gap in r²SCAN is typically 20 to 30% too narrow, by our tests."], "values": {"r²SCAN_gap_without_the_coupling_eV": 2.47, "r²SCAN_gap_with_the_coupling_eV": 2.43, "valence_top_at": "Γ", "conduction_bottom_at": "Γ", "valence_split_off_energy_eV": 0.098, "valence_spin_splitting_meV": 0, "valence_spin_splitting_coefficient_α_eV_Å": 0, "conduction_split_off_energy_eV": 0.038, "conduction_spin_splitting_meV": 0, "conduction_spin_splitting_coefficient_α_eV_Å": 0}, "structure": {"cell": {"a": 11.311}, "sites": [["Ca", "24d", 0, 0.25, 0.25], ["Zr", "4a", 0, 0, 0], ["S", "8c", 0.25, 0.25, 0.25], ["S", "24e", 0.2299, 0, 0]], "relaxed_in": "r²SCAN", "starting_structure": "a calculated one, made by putting other elements into a structure from the Materials Project or the Crystallography Open Database and relaxing it with the learned potential PET-OMat"}, "ground_state": {"method": "r²SCAN", "program": "dft", "energy_above_hull_meV_per_atom": 0, "magnetic_order": "none"}, "notes_on_the_results": {"notes": ["Without the coupling, the valence edge at Γ is a threefold level. With it, the edge there is fourfold, counting spins, and a twofold level lies 98 meV lower, which is the split-off energy.", "Without the coupling, the conduction edge at Γ is a threefold level. With it, the edge there is fourfold, counting spins, and a twofold level lies 38 meV higher, which is the split-off energy."]}, "run_times": {"this_property": ["r²SCAN+SOC single point with band energies (15 atoms, 3×3×3 k-mesh, with a search for the band edges over many further k-points): 15 s on 16 vCPUs (AMD EPYC)."]}}